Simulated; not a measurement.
{"formula": "BiGeSbO6", "space_group": "P312", "property": "Mössbauer parameters", "of": {"nucleus": "121Sb"}, "method": {"name": "r²SCAN", "program": "dft", "known_error": "In our tests its isomer shifts missed 16 measured ones by 0.5 mm/s on average, and its quadrupole couplings missed 83 measured ones of various elements, three of them Sb's, by 10% in the median."}, "notes": ["The parameters are for atoms at rest. Velocities are for the γ ray of 37.13 keV. The coupling is eQVzz, for the ground level's tabulated quadrupole moment Q of −543 mb (Stone, IAEA, INDC(NDS)-0833, 2021).", "The isomer shift is against InSb, from the density at the nucleus by a straight line that is fitted to the measured shifts of 16 sites. In our tests that line put InSb itself at +0.47 mm/s, and not at zero. How well it ranks similar crystals hasn't been tested.", "Spin–orbit coupling is left out, which can move the gradients at and beside Bi and Sb. In our tests it moved some heavy elements' by next to nothing, and Bi's in Bi₂Se₃ by over half.", "The remaining notes are on the crystal's structure and ground state.", "With spin–orbit coupling a gap in r²SCAN is usually too narrow, so it needn't be nearer the real one than the gap without."], "values": {"sites": {"Sb": {"isomer_shift_mm_per_s": 7.95, "quadrupole_coupling_mm_per_s": -2.17, "Vzz_1e21_V_per_m2": 4.94, "asymmetry": 0, "Vzz_axis": "along c"}}}, "structure": {"cell": {"a": 5.139, "c": 5.016}, "sites": [["Bi", "1a", 0, 0, 0], ["Ge", "1d", "1/3", "2/3", 0.5], ["Sb", "1f", "2/3", "1/3", 0.5], ["O", "6l", 0.0118, 0.3778, 0.2868]], "relaxed_in": "r²SCAN", "starting_structure": "a calculated one, made by putting other elements into a structure from the Materials Project or the Crystallography Open Database and relaxing it with the learned potential PET-OMat"}, "ground_state": {"method": "r²SCAN", "program": "dft", "energy_above_hull_meV_per_atom": 4, "magnetic_order": "none"}, "notes_on_the_results": {"notes": ["By Löwdin's projections, Sb's valence shell holds 0.99 s and 1.76 p electrons, of which the p orbital along the axis of Vzz holds 0.59 electrons, and the two across it 0.59 each on average. These counts move charge from anions to cations, so they compare only between sites with like neighbours, and to about 0.03 electron. In our tests an imbalance of under 0.2 electron followed the gradient poorly. In a few test crystals an s electron was worth about −19 mm/s of shift, and a p electron +1.", "The remaining notes are on the crystal's structure and ground state.", "Without spin–orbit coupling, a wide gap in r²SCAN of an oxide of Bi is typically within about 10% of the measured edge of absorption."]}, "run_times": {"this_property": ["r²SCAN single point with electric field gradients (9 atoms, 8×8×8 k-mesh): 14 s on 4 vCPUs (AMD EPYC).", "r²SCAN single point (9 atoms, 8×8×8 k-mesh): 24 s on 4 vCPUs (AMD EPYC).", "Together these used 2.5 vCPU-minutes."]}}